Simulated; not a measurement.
{"formula": "BaEr2Te4", "space_group": "Pnma", "property": "electric field gradients and quadrupole couplings", "method": {"name": "r²SCAN+rVV10", "program": "our DFT code", "known_error": "In our tests on 74 crystals, 83 quadrupole couplings of various elements lay typically 10% from the measured ones, and within 25% four times in five, though small ones can be far off."}, "notes": ["The gradients are for atoms at rest. Vzz is the tensor's principal value of largest size. A coupling is the size of eQVzz/h, for the isotope's tabulated quadrupole moment Q (Stone, IAEA, INDC(NDS)-0833, 2021). A site's number counts its element's sites in the structure's order.", "Spin–orbit coupling is left out, which can move the gradients at and beside Te. In our tests it moved some heavy elements' by next to nothing, and Bi's in Bi₂Se₃ by over half.", "Any hyperfine field from the 4f moments of Er is left out.", "The remaining notes are on the crystal's structure and ground state.", "Er is calculated as trivalent, with its 4f electrons held in the core, so their moment and levels are left out. Its PAW file is pslibrary's, regenerated with an added f projector that was set by agreement with VASP.", "Without spin–orbit coupling, a narrow gap in r²SCAN+rVV10 of a compound of Sb, Te, Hg or Tl can be too wide as well as too narrow.", "With spin–orbit coupling a gap in r²SCAN+rVV10 is usually too narrow, so it needn't be nearer the real one than the gap without.", "The ground state's values with spin–orbit coupling are our DFT code's without it, plus the changes that VASP finds in r²SCAN, since our DFT code can't add it with our PAW files that hold 4f electrons in the core."], "caution": "Some of these results are doubtful; see the notes after them.", "values": {"sites": {"Ba": {"Vzz_1e21_V_per_m2": 1.42, "asymmetry": 0.34, "Vzz_axis": "along b", "isotope": "137Ba", "quadrupole_coupling_size_MHz": 8.09, "highest_NQR_line_MHz": 4.12}, "Er1": {"Vzz_1e21_V_per_m2": null}, "Er2": {"Vzz_1e21_V_per_m2": null}, "Te1": {"Vzz_1e21_V_per_m2": -3.56, "asymmetry": 0.72}, "Te2": {"Vzz_1e21_V_per_m2": -3.07, "asymmetry": 0.29}, "Te3": {"Vzz_1e21_V_per_m2": -4.16, "asymmetry": 0.16}, "Te4": {"Vzz_1e21_V_per_m2": -4.59, "asymmetry": 0.64}}}, "structure": {"cell": {"a": 13.634, "b": 4.417, "c": 16.06}, "sites": [["Ba", "4c", 0.2381, 0.25, 0.1701], ["Er", "4c", 0.058, 0.25, 0.3905], ["Er", "4c", 0.0815, 0.25, 0.9037], ["Te", "4c", 0.091, 0.25, 0.5758], ["Te", "4c", 0.2959, 0.25, 0.8416], ["Te", "4c", 0.3736, 0.25, 0.5288], ["Te", "4c", 0.4722, 0.25, 0.2841]], "relaxed_in": "r²SCAN+rVV10", "starting_structure": "a measured one from the Crystallography Open Database"}, "ground_state": {"method": "r²SCAN+rVV10", "program": "our DFT code", "energy_above_hull_meV_per_atom": 0, "magnetic_order_without_4f_moments": "none"}, "notes_on_the_results": {"notes": ["In 10²¹ V/m², Vzz comes out as −2.07 (asymmetry 0.12) at Er1 and +0.86 (asymmetry 0.97) at Er2. That isn't given as a value, since the 4f electrons are frozen as a round shell, which leaves out their own gradient.", "Where the asymmetry is near 1, Vzz's sign and axis say little.", "The remaining notes are on the crystal's structure and ground state.", "The ground state's band edges weren't searched for again with spin–orbit coupling, so its gap with that may be too wide."]}, "run_times": {"this_property": ["Our DFT code, r²SCAN+rVV10 single point with electric field gradients (28 atoms, 60 k-points): 47 s on 16 vCPUs (AMD EPYC)."]}}